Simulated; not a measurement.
{"formula": "Hf2TiZn", "space_group": "P4/mmm", "property": "magnetic ground state among collinear orders", "method": {"name": "r²SCAN", "program": "dft", "known_error": "On metals with no moment on V to Ni or in an f shell in our tests, it told rightly whether a magnet has a net moment or is an antiferromagnet in 4 of 7, gave moments to 7 of 18 that have no magnetic order, and made weak magnets' moments several times too large. Its competing phases and elements may have used any of our builds. Put on one zero, their energies agreed within 0.13 meV per atom in nine of ten, but about one magnetic run in fifty ended in another state."}, "notes": ["The moments are spins alone, and a site's is that within a sphere whose radius is about 0.4 of its atom's shortest bond.", "The values with spin–orbit coupling rest on a further run, with no atom moved and the spins started along c. All the others leave it out.", "r²SCAN can give a metal moments that are too large, or that the real one lacks, and can choose the wrong order."], "caution": "Some of these results are doubtful; see the notes after them.", "values": {"magnetic_order": "antiferromagnetic", "kind_of_order_is_decided_in_this_method": true, "net_moment_μB_per_formula_unit": 0.0, "site_moments_μB": {"Ti": [1.14, -1.14], "Zn": [0.03, -0.03]}, "with_spin_orbit": {"sizes_of_spin_moments_μB": {"Ti": 1.12}}, "without_it_on_the_same_k_points": {"sizes_of_spin_moments_μB": {"Ti": 1.15}}, "list_of_orders": [{"order": "the ground state's order (spins opposed in all of the Ti–Ti pairs at 3.26 Å and none at 7.19 Å)", "energy_meV_per_magnetic_atom": -51}, {"order": "spins opposed in all of the Ti–Ti pairs at 3.26 Å and all at 7.19 Å", "energy_meV_per_magnetic_atom": -50}, {"order": "spins opposed in half of the Ti–Ti pairs at 3.26 Å and none at 7.19 Å (0.5 μB on Ti)", "energy_meV_per_magnetic_atom": -5.4}, {"order": "no moments", "energy_meV_per_magnetic_atom": 0}]}, "structure": {"cell": {"a": 3.276, "c": 7.102}, "sites": [["Hf", "2g", 0, 0, 0.2583], ["Ti", "1c", 0.5, 0.5, 0], ["Zn", "1d", 0.5, 0.5, 0.5]], "relaxed_in": "r²SCAN", "starting_structure": "a calculated one from the Alexandria database"}, "ground_state": {"method": "r²SCAN", "program": "dft", "energy_above_hull_meV_per_atom": 50}, "notes_on_the_results": {"notes": ["By their coarse meshes of k-points, the list's energies can be several meV off.", "Spins are opposed in all of the Ti–Ti pairs at 3.28 Å and in none at 4.63 Å. The spins form alternating (110) layers, 2.3 Å apart.", "This is the lowest state found from 19 collinear starts. The list's distances and energies, per Ti, are from rougher runs with fewer k-points, on one structure close to the final one. With the two compared states relaxed and with the full k-points, this state lies 26 meV per Ti below the state without moments."]}}